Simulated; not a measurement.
{"formula": "Ba3Zn8Al3", "space_group": "Immm", "property": "Bader charges", "method": {"name": "r²SCAN, with Bader's analysis of the density", "program": "our DFT code", "known_error": "In our tests on over 100 crystals, our DFT code's and VASP's mean charges of an element differed by 0.01 e in the median, and by about 0.3 e at most, in perchlorates, where our DFT code's match a calculation with all the electrons."}, "notes": ["Sites are numbered by element in the order of the structure's list, and are given only where an element's atoms differ by 0.05 e or more.", "A Bader charge is not an oxidation state: in a salt it's usually smaller, and in an alloy it also counts how the atoms share the space.", "Our own script averages the atoms' charges, and gives any maximum of the density on a bond between two like atoms of a non-metal or metalloid to those atoms.", "Electrons between the atoms, as in an electride, count as an atom's unless the density has a maximum there."], "structure": {"cell": {"a": 4.328, "b": 11.278, "c": 12.905}, "sites": [["Ba", "2a", 0, 0, 0], ["Ba", "4i", 0, 0, 0.2824], ["Zn", "8l", 0, 0.2941, 0.1164], ["Zn", "8l", 0, 0.3059, 0.3218], ["Al", "2d", 0.5, 0, 0.5], ["Al", "4h", 0, 0.1864, 0.5]], "relaxed_in": "r²SCAN", "starting_structure": "a calculated one from the Alexandria database"}, "values": {"mean_charges_e": {"Ba": 1.13, "Zn": -0.57, "Al": 0.39}, "charges_of_unlike_sites_e": {"Ba1": 1.18, "Ba2": 1.11, "Zn1": -0.62, "Zn2": -0.52, "Al1": 0.07, "Al2": 0.54}, "mean_basin_volumes_Å3": {"Ba": 28.1, "Zn": 22.2, "Al": 17.8}}, "ground_state": {"method": "r²SCAN", "program": "our DFT code", "energy_above_hull_meV_per_atom": 80, "magnetic_order": "none"}, "run_times": {"this_property": ["Our DFT code, r²SCAN single point with Bader charges (14 atoms, 288 k-points): 15 s on 16 vCPUs (Intel Xeon)."]}}